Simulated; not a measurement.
{"property": "core-level binding energies and their shifts (XPS)", "surface": "bare TiN(100)", "species": "SiCl4 (silicon tetrachloride), adsorbed whole. Its Si is bonded to 1 N of the surface; 4 of its Cl are each bonded to 1 Ti of the surface.", "structure_from": "r²SCAN+rVV10 in our DFT code relaxed it, after a search with a learned potential. It's the lowest structure found in which the adsorbate stays whole, but the search also met a lower product of a reaction. In that functional it lies at -2.17 eV from the clean slab and the free adsorbate.", "series": ["Core levels after adsorption of the chlorosilanes on bare TiN(100), changing the number of Cl", "Core levels after adsorption of the methylchlorosilanes on bare TiN(100), changing the number of Cl", "Core levels after adsorption of the compounds SiX4 on bare TiN(100), changing the ligands", "Core levels after adsorption of the compounds MCl4 on bare TiN(100), changing the central atom M", "Core levels after adsorption of SiCl4 on the bare (100) faces of cubic nitrides and carbides, changing the compound", "Core levels after adsorption of SiCl4 on the metals, nitrides and oxides that meet in selective deposition, changing the surface"], "slab": "The slab was cut from the bulk crystal, with 4 atomic layers. The lowest 2 are held at the bulk's places. Here its cell has 52 Ti, 52 N, Si and 4 Cl in all, on 1.16 nm², which makes 0.86 of the added species per nm².", "definition": "A binding energy is the energy that takes one electron out of that atom's core shell, with the other electrons relaxed and the nuclei held, as in the main line of an X-ray photoelectron spectrum (XPS). It counts from the Fermi level. For a shift from a gas, the clean face's work function is added. A shift is this line less the other, so that a positive one is a higher binding energy. Its initial-state part is the change in the depth of the shell's Kohn–Sham level without a hole, and its final-state part is the rest, which is negative where the hole is better screened. Satellites, multiplets and vibrations are left out.", "method": "Plane-wave PAW DFT in VASP 6.6.1, in r²SCAN, RPBE and PBEsol, all on that one structure, with a cutoff of 450 eV, real-space projectors, Gaussian smearing of 0.15 eV, a Γ-centred 3×3 mesh, and the Coulomb kernel cut off across the vacuum. The PAW files are Ti_sv, N_GW, Si_GW and Cl_GW. Each energy is the difference of two self-consistent total energies, with and without the hole (ΔSCF). The hole is spherical and has no spin, and the rest of the core is frozen. The runs have no spin. The electron goes to the Fermi level. Our own classical correction, for a charge and its mirror image with the calculated dipole, takes out the repulsion of the hole's periodic images. Charges are Bader's, from critic2, and count the hole's own. They're only a rough guide to a shift, since a hole makes its atom's basin swell, and the border between two atoms of one element moves easily. So a species' gain of Bader electrons overstates what the hole draws from the slab, most of all where its atom is bonded to the surface. A bond here is a distance within about 0.4 Å of the sum of two covalent radii.", "scale": "The calculation gives only differences, so each functional is made to match one measured line of each element, which no shift depends on: Si 2p3/2 at 107.1 eV in SiH4 gas (our estimate from the 107.3 eV that Ozaki et al., 2016 give for Si 2p, which we take for the doublet's centre); Cl 2p3/2 at 207.39 eV in HCl gas (as given by Beach, 1985); Ti 2p3/2 at 453.8 eV from the Fermi level in titanium (as given by the X-Ray Data Booklet); N 1s at 405.52 eV in NH3 gas (as given by Jana and Herbert, 2023).", "known_errors": "Our lab check was on faces of metals, clean and with atoms or small molecules. r²SCAN missed 19 measured shifts of the substrate's own top atoms by 0.07 eV on average, or 20% of their mean size (RPBE by 0.06 eV and PBEsol by 0.06 eV), and by 0.1 at most, and had the right sign in 15 of the 15 of 0.2 eV or more. It missed 34 binding energies by 0.20 eV on average, or 0.05% (RPBE by 0.26 eV and PBEsol by 0.27 eV), and by 0.7 at most. In a change of those from one species or surface to another it missed by 0.29 eV, or 23% of the changes' mean size. That met our own marks. It had no case like this one, with such a species on this sort of substrate, so these values' errors may be larger. The scale of Ti is set in a metallic crystal, and carries over to other materials less well. On such scales r²SCAN's binding energies of gases were off from measurements by -0.1 to +0.1 eV for Sn, -1.2 to -0.3 eV for Ti, -1.1 to -0.3 eV for Cr, +0.3 to +0.4 eV for Fe and +0.2 to +0.9 eV for Co (at most 0.3%), and no other element was tested. A distance between such a line and another element's has that error too, and shifts between like compounds should be surer. On the molecules by which we chose the PAW files, r²SCAN's shifts differed on average from those of all-electron PySCF, whose whole core relaxes, by 0.18 eV for Si (7%; 6 molecules; 0.11 eV in the final-state part alone), 0.09 eV for Cl (3%; 7 molecules; 0.03 eV in the final-state part alone), 0.09 eV for Ti (3%; 3 molecules; 0.10 eV in the final-state part alone) and 0.04 eV for N (1%; 8 molecules; 0.02 eV in the final-state part alone). In tests on Al, Cu or Ru, a line moved by 0.02 eV on average and 0.07 at most with the holes twice as far apart, at the same coverage (6 holes, in PBEsol); by 0.01 eV on average and 0.02 at most with a finer k-mesh (6 holes, in PBEsol); by 0.04 eV on average and 0.14 at most with a cutoff of 600 eV and exact projectors (6 holes, in r²SCAN). At the top of a tall species the holes' distance moved one by 0.11 eV. No thicker slab of a metal was tested. No shift of a surface species from a free molecule was checked against measurements, and such a one also has the error of the face's vacuum level. The lines are for this coverage, and include the field of the species in the other cells. In three PBEsol tests outside metals, a quarter of the coverage moved a line by 0.14 to 0.37 eV, or 14 to 27% of the species' change to the vacuum level. A line also depends on its structure: bonds 0.02 Å shorter moved one molecule's Hf 4f by 0.22 eV.", "substrate": {"about": "Its own lines are of a hole in a supercell of 128 atoms of the bulk crystal, at the slab's calculated lattice. The scales' crystals have lattices of their own, so even a pure metal's line can differ a little from the one that sets its scale.", "binding_energy_eV": {"Ti 2p3/2": {"r²SCAN": 454.73, "RPBE": 454.75, "PBEsol": 454.76}, "N 1s": {"r²SCAN": 397.22, "RPBE": 397.22, "PBEsol": 397.43}}, "clean_face's_work_function_eV": {"r²SCAN": 2.71, "RPBE": 2.63, "PBEsol": 2.91}, "work_function_with_the_species_in_r²SCAN_eV": 3.6}, "lines": [{"line": "Si 2p3/2", "atom": "Si1", "which_is": "Si in SiCl4, bonded to 4 Cl, and to N of the surface", "atoms_like_it_with_itself": 1, "bond_lengths_ang": {"Cl": [2.22, 2.22, 2.22, 2.22], "surface N": [1.71]}, "height_over_the_clean_face's_outermost_heavy_atom_ang": 2.0, "binding_energy_eV": {"r²SCAN": 101.97, "RPBE": 101.84, "PBEsol": 101.89}, "shifts": [{"from": "free SiCl4's Si bonded to 4 Cl", "eV": {"r²SCAN": -5.52, "RPBE": -5.45, "PBEsol": -5.19}, "initial-state_part_in_r²SCAN_eV": -1.5, "final-state_part_in_r²SCAN_eV": -4.02}], "in_r²SCAN": {"bader_charge_without_and_with_the_hole_e": [2.74, 1.76], "species'_gain_of_bader_electrons_with_the_hole": 1.31, "correction_for_the_hole's_images_already_included_eV": -0.01}}, {"line": "Cl 2p3/2", "atom": "Cl2", "which_is": "Cl in SiCl4, bonded to Si, and to Ti of the surface", "atoms_like_it_with_itself": 4, "bond_lengths_ang": {"Si": [2.22], "surface Ti": [2.6]}, "height_over_the_clean_face's_outermost_heavy_atom_ang": 2.5, "binding_energy_eV": {"r²SCAN": 199.65, "RPBE": 199.54, "PBEsol": 199.55}, "shifts": [{"from": "free SiCl4's Cl bonded to Si", "eV": {"r²SCAN": -4.36, "RPBE": -4.44, "PBEsol": -4.24}, "initial-state_part_in_r²SCAN_eV": -1.49, "final-state_part_in_r²SCAN_eV": -2.87}], "in_r²SCAN": {"bader_charge_without_and_with_the_hole_e": [-0.73, -0.09], "species'_gain_of_bader_electrons_with_the_hole": 0.76, "correction_for_the_hole's_images_already_included_eV": -0.01}}, {"line": "Ti 2p3/2", "atom": "Ti3", "which_is": "surface Ti bonded to 5 N, and to Cl of the species", "atoms_like_it_with_itself": 4, "bond_lengths_ang": {"N": [2.01, 2.06, 2.12, 2.14, 2.27], "species Cl": [2.6]}, "height_over_the_clean_face's_outermost_heavy_atom_ang": -0.1, "binding_energy_eV": {"r²SCAN": 454.75, "RPBE": 454.77, "PBEsol": 454.77}, "shifts": [{"from": "the substrate's own line", "eV": {"r²SCAN": 0.03, "RPBE": 0.01, "PBEsol": 0.01}, "initial-state_part_in_r²SCAN_eV": 0.11, "final-state_part_in_r²SCAN_eV": -0.08}], "in_r²SCAN": {"bader_charge_without_and_with_the_hole_e": [1.82, 1.44], "correction_for_the_hole's_images_already_included_eV": 0.0}}, {"line": "N 1s", "atom": "N4", "which_is": "surface N bonded to 5 Ti, and to Si of the species", "atoms_like_it_with_itself": 1, "bond_lengths_ang": {"Ti": [2.27, 2.27, 2.27, 2.27, 2.43], "species Si": [1.71]}, "height_over_the_clean_face's_outermost_heavy_atom_ang": 0.3, "binding_energy_eV": {"r²SCAN": 397.65, "RPBE": 397.58, "PBEsol": 397.78}, "shifts": [{"from": "the substrate's own line", "eV": {"r²SCAN": 0.44, "RPBE": 0.36, "PBEsol": 0.35}, "initial-state_part_in_r²SCAN_eV": 0.1, "final-state_part_in_r²SCAN_eV": 0.34}], "in_r²SCAN": {"bader_charge_without_and_with_the_hole_e": [-2.06, -1.63], "correction_for_the_hole's_images_already_included_eV": 0.0}}], "agreement_of_the_functionals": {"shifts_whose_sign_they_agree_on": 3, "shifts_whose_sign_they_disagree_on": 0, "other_shifts_within_0.1_eV_of_zero_in_one_or_more": 1, "their_mean_span": "0.16 eV, or 6% of the shifts' mean size"}, "clean_face's_top_atoms'_binding_energies_in_r²SCAN_eV": ["N bonded to 5 Ti, 0.0 Å deep: 396.83", "Ti bonded to 5 N, 0.2 Å deep: 454.80", "N bonded to 6 Ti, 2.2 Å deep: 397.44", "Ti bonded to 6 N, 2.2 Å deep: 454.55"], "structure": {"about": "In Å, with z along the outward normal. The atoms with lines are numbered, and the rest of the species and the slab's nearest atoms follow.", "cell_ang": [[10.77, 0.0, 0.0], [0.0, 10.77, 0.0], [0.0, 0.0, 19.0]], "atoms": ["Si1 0.00 0.00 0.00", "Cl2 -2.12 -0.42 0.51", "Ti3 2.19 0.43 -2.09", "N4 0.00 0.00 -1.71", "Cl 0.42 -2.12 0.51", "Cl 2.12 0.43 0.51", "Cl -0.42 2.12 0.51", "N 4.17 0.84 -2.03", "N 2.06 0.41 -4.15", "N 2.50 -1.67 -2.06", "N 1.67 2.50 -2.06", "Ti -0.43 2.19 -2.09", "Ti 0.43 -2.19 -2.09", "Ti -2.19 -0.43 -2.09", "Ti 0.00 0.00 -4.14", "Ti 4.12 0.83 -4.17", "Ti 4.58 -1.26 -2.17", "Ti 3.73 2.92 -2.17", "Ti 2.46 -1.64 -4.17", "Ti 1.64 2.46 -4.17", "N -2.50 1.67 -2.06", "N -1.67 -2.50 -2.06", "N -0.41 2.06 -4.15", "N 0.41 -2.06 -4.15", "N -2.06 -0.41 -4.15", "N 0.84 -4.17 -2.03", "N -4.17 -0.84 -2.03", "N -0.84 4.17 -2.03", "N 4.56 -1.24 -4.16", "N 3.72 2.90 -4.16"]}, "run_times": ["the ground state of a slab in VASP, in PBEsol and then RPBE and then r²SCAN (109 atoms): 2,979 s on 16 vCPUs (AMD EPYC).", "a core hole of a slab in VASP, in PBEsol and then RPBE and then r²SCAN, 4 runs (109 atoms): 2,617 to 4,375 s each on 16 vCPUs (AMD EPYC, Intel Xeon)."]}